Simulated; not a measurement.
{"formula": "Hf6ON2", "space_group": "P-31m", "property": "band gap", "method": {"name": "HSE06, without phonons or spin–orbit coupling", "program": "dft", "known_error": "In our tests HSE06 closed several narrow gaps, of up to 0.3 eV, and an optical one of 0.75 eV. A zero can also be false where the real crystal has a lower symmetry."}, "notes": ["The calculation keeps the crystal's symmetry, so it could miss a gap that needs orbitals or charges to order, or atoms to pair."], "structure": {"cell": {"a": 5.575, "c": 5.11}, "sites": [["Hf", "6k", 0.3362, 0, 0.2536], ["O", "1a", 0, 0, 0], ["N", "2d", "1/3", "2/3", 0.5]], "relaxed_in": "r²SCAN", "starting_structure": "a calculated one from the Alexandria database"}, "values": {"band_gap_eV": 0.0}, "ground_state": {"method": "r²SCAN", "program": "dft", "energy_above_hull_meV_per_atom": 44, "band_gap_eV": 0.0, "band_gap_with_spin_orbit_eV": 0.0, "magnetic_order": "none"}, "run_times": {"this_property": ["HSE06 single point with band energies (9 atoms, 150 k-points, bands at 9 k-points): 3.4 min on 16 vCPUs (AMD EPYC)."]}}